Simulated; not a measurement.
{"formula": "Sr2LaF7", "space_group": "P3m1", "property": "infrared spectrum", "method": {"name": "r²SCAN, from the harmonic vibrations at Γ and the Born charges", "program": "dft", "known_error": "In our tests of r²SCAN on 200 measured infrared and Raman lines of 41 crystals, half of the frequencies were within 1.6% and nine in ten within 7%, soft ones worst, but no intensity was compared with a measurement."}, "notes": ["By symmetry, the optical modes are 9A1 + 9E, seen in both Raman and infrared spectra.", "Only a few kinds of bond are examined in naming a mode's motion, so it may also stretch others.", "The lines are at their harmonic, transverse frequencies. Stability away from Γ wasn't calculated. Intensities are areas, averaged over directions and for a mole of the formula as it's written. A relative one has the largest as 100. Brackets give the direction of the field that is absorbed. Only the main shares of the kinetic energy are given.", "The remaining notes are on the crystal's structure and ground state.", "The gap of a halide in r²SCAN is typically 25 to 35% too narrow, by our tests."], "values": {"infrared_active_lines": 18, "strongest_line_cm-1": 174, "its_intensity_km_per_mol": 799, "total_intensity_km_per_mol": 2573, "highest_polar_longitudinal_frequency_cm-1": 447, "lines": [{"frequency_cm-1": 72, "symmetry": "E (⊥ c)", "relative_intensity": 0, "raman_active": true, "kinetic_energy": "Sr 44%, La 41%, F 16%"}, {"frequency_cm-1": 81, "symmetry": "E (⊥ c)", "relative_intensity": 0, "raman_active": true, "kinetic_energy": "Sr 75%, F 17%"}, {"frequency_cm-1": 108, "symmetry": "A1 (∥ c)", "relative_intensity": 8, "raman_active": true, "kinetic_energy": "F 51%, Sr 39%"}, {"frequency_cm-1": 147, "symmetry": "A1 (∥ c)", "relative_intensity": 21, "raman_active": true, "kinetic_energy": "Sr 47%, F 39%"}, {"frequency_cm-1": 153, "symmetry": "E (⊥ c)", "relative_intensity": 56, "raman_active": true, "kinetic_energy": "F 86%", "motion": "stretches La–F"}, {"frequency_cm-1": 174, "symmetry": "E (⊥ c)", "relative_intensity": 100, "raman_active": true, "kinetic_energy": "F 82%", "motion": "stretches La–F"}, {"frequency_cm-1": 181, "symmetry": "A1 (∥ c)", "relative_intensity": 7, "raman_active": true, "kinetic_energy": "F 60%, La 27%"}, {"frequency_cm-1": 210, "symmetry": "E (⊥ c)", "relative_intensity": 35, "raman_active": true, "kinetic_energy": "F 85%, Sr 15%", "motion": "stretches Sr–F"}, {"frequency_cm-1": 216, "symmetry": "A1 (∥ c)", "relative_intensity": 59, "raman_active": true, "kinetic_energy": "F 61%, Sr 38%"}, {"frequency_cm-1": 242, "symmetry": "E (⊥ c)", "relative_intensity": 2, "raman_active": true, "kinetic_energy": "F 93%", "motion": "stretches Sr–F"}, {"frequency_cm-1": 255, "symmetry": "A1 (∥ c)", "relative_intensity": 0, "raman_active": true, "kinetic_energy": "F 95%", "motion": "stretches La–F"}, {"frequency_cm-1": 270, "symmetry": "E (⊥ c)", "relative_intensity": 3, "raman_active": true, "kinetic_energy": "F 98%", "motion": "stretches Sr–F"}, {"frequency_cm-1": 279, "symmetry": "A1 (∥ c)", "relative_intensity": 0, "raman_active": true, "kinetic_energy": "F 95%", "motion": "stretches Sr–F"}, {"frequency_cm-1": 312, "symmetry": "E (⊥ c)", "relative_intensity": 1, "raman_active": true, "kinetic_energy": "F 97%", "motion": "stretches Sr–F"}, {"frequency_cm-1": 321, "symmetry": "A1 (∥ c)", "relative_intensity": 1, "raman_active": true, "kinetic_energy": "F 88%", "motion": "stretches La–F"}, {"frequency_cm-1": 365, "symmetry": "A1 (∥ c)", "relative_intensity": 0, "raman_active": true, "kinetic_energy": "F 85%", "motion": "stretches Sr–F"}, {"frequency_cm-1": 398, "symmetry": "E (⊥ c)", "relative_intensity": 26, "raman_active": true, "kinetic_energy": "F 97%", "motion": "stretches La–F"}, {"frequency_cm-1": 422, "symmetry": "A1 (∥ c)", "relative_intensity": 3, "raman_active": true, "kinetic_energy": "F 96%", "motion": "stretches Sr–F and La–F"}]}, "structure": {"cell": {"a": 4.104, "c": 10.17}, "sites": [["Sr", "1a", 0, 0, 0], ["Sr", "1b", "1/3", "2/3", 0.3318], ["La", "1c", "2/3", "1/3", 0.6493], ["F", "1a", 0, 0, 0.2393], ["F", "1a", 0, 0, 0.5213], ["F", "1a", 0, 0, 0.7627], ["F", "1b", "1/3", "2/3", 0.0791], ["F", "1b", "1/3", "2/3", 0.6272], ["F", "1c", "2/3", "1/3", 0.4062], ["F", "1c", "2/3", "1/3", 0.901]], "relaxed_in": "r²SCAN", "starting_structure": "a calculated one from the Alexandria database"}, "ground_state": {"method": "r²SCAN", "program": "dft", "energy_above_hull_meV_per_atom": 46, "magnetic_order": "none"}, "notes_on_the_results": {"notes": ["The Born charges, as means over directions and each element's atoms, are 2.47 for Sr, 4.00 for La and −1.28 for F. A line's dipole needn't follow from the mean Born charges, since their principal values run from −1.79 to −0.65 for F."]}, "run_times": {"this_property": ["r²SCAN DFPT Γ-point phonons, permittivity and Born charges with their ground state (10 atoms, 72 k-points, further k-points of its own for the field's response): 29 s on 16 vCPUs (Intel Xeon)."]}}